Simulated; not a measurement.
{"material": "amorphous Al₇₅Si₂₅ oxide", "family": "silicate glasses and oxynitrides", "design": {"base": "Al", "second": "Si", "second_percent": 25, "third": null, "third_percent": 0, "fourth": null, "fourth_percent": 0, "nitrogen": 0}, "nominal_atomic_percent": {"Al": 28.57, "O": 61.9, "Si": 9.52}, "method": "One cell of this glass, which learned potentials quenched from the melt and DFT then relaxed. One cell's values scatter about the glass's. Springs kept the hot anions from pairing. So fast a quench leaves more disorder than a real glass has, and the composition may really crystallise or unmix. VASP then calculated the cells in r²SCAN+rVV10 at one k-point, without spin. A cell counts as relaxed if no force is over 0.15 eV/Å. A learned potential proposes how the ions follow a strain or a field, and directions in which it slides are pinned. That can leave one cell's modulus a fifth too high. The moduli are Voigt's averages, an upper bound. Neighbours are counted within 1.32 times the cation's usual distance to its three nearest anions, and their means are over the cations. The mean bond length averages each kind of bond's median. The formation energy is from the elements' crystals and molecules, whose runs had their own cutoff and k-meshes, with no correction. The electrons' responses are plain r²SCAN's. The spectrum is of independent electrons on a finer mesh, with the empty bands raised by HSE06's shift. Tauc's line is fitted where α is 30,000 to 200,000 per cm, and no gap is given where it ends well below the cells' lowest transitions. The index is at 633 nm, from ε∞ in a finite field, with that spectrum's dispersion.", "check_against_measurements": {"summary": "Against measurements on dense films and bulk glasses of oxides and oxynitrides, this method's mean error, and its root-mean-square error in a change, were: density 1% low and 5% (45 cases); Young's modulus 18% low and 21% (29 cases); index 1% high and 3% (34 cases); dielectric constant κ 3% low and 37% (76 cases); Tauc gap 13% low and 23% (31 cases, and 1 with no value). Over amorphous materials of all sorts, they were 1% high and 2% for 50 bond lengths, and 1% high and 13% for 53 coordination numbers. No formation energy or thermal conductivity was compared.", "properties": {"density": {"bar": "met", "least_change_taken_as_resolved": "12%"}, "Young's modulus": {"bar": "missed, with an error in a change of 21% (23% among films), against a bar of 11% and 64% for predicting no change", "least_change_taken_as_resolved": "26%"}, "refractive index": {"bar": "missed, with an error in a change of 4.1% among films, against a bar of 3.5% and 19% for predicting no change", "least_change_taken_as_resolved": "7%"}, "dielectric constant κ": {"bar": "missed, with an error in a change of 37% (45% among films), against a bar of 15% and 90% for predicting no change", "least_change_taken_as_resolved": "45%"}, "Tauc gap": {"bar": "missed, with an error in a change of 23%, against a bar of 9% and 39% for predicting no change", "least_change_taken_as_resolved": "26%"}, "mean bond length": {"bar": "missed, with an error in a change of 2.7% among films, against a bar of 2% and 22% for predicting no change", "least_change_taken_as_resolved": "4%"}, "mean coordination number": {"bar": "missed, with an error in a change of 13% (15% among films), against a bar of 10% and 69% for predicting no change", "least_change_taken_as_resolved": "17%"}}}, "atoms_in_the_cell": {"Al": 28, "O": 60, "Si": 9}, "density_g_per_cm3": 2.837, "youngs_modulus_gpa": 122.915, "mean_coordination": 4.324, "mean_bond_length_angstrom": 1.762, "formation_energy_ev_per_atom": -3.09, "bulk_modulus_gpa": 87.516, "shear_modulus_gpa": 48.548, "failures": [], "structure_from_the_learned_potential": {"cubic_cell_side_angstrom": 10.5, "positions_angstrom": {"Al": [[9.423, 1.647, 2.055], [4.584, 2.104, 0.623], [2.043, 8.113, 1.588], [7.06, 3.035, 2.553], [6.212, 1.798, 5.226], [8.862, 0.688, 9.532], [2.502, 1.215, 5.458], [8.425, 6.246, 6.553], [3.947, 6.549, 4.506], [3.962, 9.698, 9.506], [5.946, 8.159, 2.508], [5.006, 5.102, 1.955], [1.98, 3.071, 8.253], [5.771, 7.464, 7.877], [3.045, 9.043, 4.18], [4.845, 4.451, 9.455], [2.448, 8.145, 6.986], [9.923, 0.807, 4.658], [0.656, 6.069, 8.178], [9.606, 4.566, 1.044], [5.003, 9.708, 6.484], [6.86, 2.323, 8.648], [7.687, 9.608, 6.019], [6.622, 0.354, 0.67], [3.592, 5.443, 7.317], [4.424, 1.802, 7.796], [0.592, 10.191, 2.083], [9.734, 3.354, 7.538]], "O": [[9.685, 5.83, 2.217], [6.021, 2.207, 7.011], [2.242, 9.176, 8.817], [1.658, 2.036, 9.569], [7.182, 7.319, 3.352], [6.124, 1.874, 1.56], [3.378, 4.981, 5.64], [4.393, 8.086, 3.457], [8.558, 4.63, 7.484], [8.803, 2.232, 8.533], [2.26, 6.497, 7.643], [6.718, 4.125, 9.195], [8.69, 8.084, 5.953], [0.076, 2.998, 6.064], [5.151, 5.788, 7.946], [4.433, 0.063, 7.955], [3.587, 10.295, 5.317], [4.658, 2.654, 4.72], [0.016, 7.467, 4.207], [8.825, 0.368, 5.885], [3.817, 4.965, 3.292], [6.499, 4.746, 2.911], [9.676, 0.063, 3.041], [3.841, 5.863, 10.116], [8.932, 5.245, 10.065], [2.01, 9.426, 2.811], [5.012, 2.47, 9.313], [5.171, 8.176, 9.453], [10.139, 2.416, 3.679], [0.667, 3.797, 0.828], [5.574, 6.149, 5.0], [8.555, 0.743, 0.772], [8.079, 5.463, 5.052], [2.984, 2.377, 1.308], [4.237, 8.149, 6.972], [7.499, 6.638, 8.146], [5.372, 6.773, 1.384], [0.296, 7.396, 9.235], [2.648, 7.602, 5.136], [7.056, 0.684, 9.374], [0.644, 4.255, 8.246], [10.228, 6.377, 6.663], [2.798, 1.999, 7.021], [3.42, 4.031, 8.332], [1.688, 6.654, 2.383], [3.401, 8.345, 0.567], [4.617, 0.337, 0.176], [6.19, 0.009, 5.363], [0.795, 9.041, 0.677], [0.829, 8.732, 6.552], [1.079, 0.495, 4.954], [0.599, 1.297, 1.359], [10.085, 10.043, 9.087], [4.979, 3.955, 0.717], [8.598, 3.223, 1.688], [2.2, 2.896, 4.486], [0.695, 4.922, 4.173], [6.535, 8.875, 7.121], [6.48, 9.414, 1.558], [7.364, 2.289, 4.068]], "Si": [[0.358, 6.215, 3.211], [7.887, 5.2, 8.884], [3.602, 3.831, 4.5], [0.556, 3.388, 4.574], [6.903, 5.938, 4.099], [1.541, 2.461, 0.635], [4.456, 7.227, 0.08], [10.311, 7.801, 5.771], [0.692, 8.942, 9.468]]}}, "structure_relaxed_by_dft": {"cubic_cell_side_angstrom": 10.484, "positions_angstrom": {"Al": [[9.401, 1.645, 2.053], [4.577, 2.106, 0.618], [2.041, 8.102, 1.583], [7.049, 3.039, 2.54], [6.208, 1.797, 5.211], [8.836, 0.682, 9.51], [2.498, 1.215, 5.451], [8.409, 6.238, 6.534], [3.934, 6.541, 4.496], [3.959, 9.68, 9.498], [5.942, 8.153, 2.508], [4.989, 5.099, 1.944], [1.976, 3.065, 8.244], [5.768, 7.449, 7.868], [3.039, 9.035, 4.174], [4.836, 4.445, 9.435], [2.445, 8.136, 6.98], [9.907, 0.792, 4.649], [0.653, 6.053, 8.173], [9.598, 4.565, 1.039], [4.998, 9.683, 6.474], [6.846, 2.318, 8.634], [7.673, 9.592, 6.003], [6.603, 0.358, 0.663], [3.589, 5.442, 7.308], [4.42, 1.791, 7.78], [0.585, 10.172, 2.086], [9.714, 3.343, 7.525]], "O": [[9.663, 5.83, 2.212], [6.014, 2.203, 6.991], [2.245, 9.158, 8.809], [1.683, 2.03, 9.569], [7.172, 7.311, 3.356], [6.116, 1.878, 1.552], [3.371, 4.97, 5.634], [4.391, 8.078, 3.457], [8.542, 4.619, 7.463], [8.782, 2.226, 8.52], [2.252, 6.488, 7.633], [6.711, 4.116, 9.187], [8.674, 8.07, 5.935], [0.08, 2.991, 6.059], [5.15, 5.773, 7.941], [4.429, 0.057, 7.944], [3.584, 10.278, 5.32], [4.65, 2.639, 4.709], [0.019, 7.458, 4.201], [8.81, 0.372, 5.883], [3.806, 4.96, 3.284], [6.477, 4.738, 2.905], [9.648, 0.056, 3.035], [3.829, 5.86, 10.103], [8.937, 5.234, 10.039], [2.004, 9.406, 2.807], [5.0, 2.466, 9.292], [5.173, 8.166, 9.44], [10.116, 2.406, 3.668], [0.676, 3.802, 0.831], [5.56, 6.134, 4.995], [8.535, 0.754, 0.766], [8.069, 5.439, 5.038], [2.989, 2.381, 1.335], [4.232, 8.125, 6.965], [7.491, 6.632, 8.133], [5.368, 6.767, 1.388], [0.296, 7.379, 9.229], [2.641, 7.593, 5.131], [7.034, 0.676, 9.352], [0.633, 4.241, 8.241], [10.212, 6.367, 6.659], [2.798, 2.001, 7.01], [3.404, 4.035, 8.325], [1.695, 6.638, 2.374], [3.404, 8.345, 0.57], [4.606, 0.342, 0.178], [6.181, 0.011, 5.351], [0.796, 9.031, 0.678], [0.829, 8.725, 6.553], [1.081, 0.491, 4.934], [0.601, 1.297, 1.368], [10.068, 10.031, 9.07], [4.967, 3.951, 0.708], [8.591, 3.23, 1.683], [2.194, 2.887, 4.478], [0.694, 4.915, 4.164], [6.529, 8.849, 7.098], [6.47, 9.399, 1.546], [7.36, 2.285, 4.049]], "Si": [[0.359, 6.208, 3.203], [7.88, 5.19, 8.867], [3.594, 3.822, 4.491], [0.549, 3.379, 4.562], [6.891, 5.922, 4.09], [1.547, 2.46, 0.653], [4.454, 7.222, 0.085], [10.299, 7.792, 5.767], [0.688, 8.929, 9.455]]}}, "run_times": ["melt and quench on the learned potential PET-MAD-S 1.6 (with VASP's single points, to correct its pressure), 6 runs (97 to 100 atoms): 5,612 to 6,192 s each on 4 vCPUs (AMD EPYC).", "r²SCAN+rVV10 relaxation in VASP, 6 runs (97 to 100 atoms): 151 to 378 s each on 16 vCPUs (AMD EPYC, Intel Xeon).", "r²SCAN response to a field in VASP, 4 runs (97 to 100 atoms): 363 to 1,011 s each on 16 vCPUs (AMD EPYC, Intel Xeon).", "r²SCAN+rVV10 force constants in VASP, 4 runs (97 to 100 atoms): 309 to 678 s each on 16 vCPUs (AMD EPYC, Intel Xeon).", "r²SCAN+rVV10 elastic constants in VASP, 6 runs (97 to 100 atoms): 539 to 882 s each on 16 vCPUs (AMD EPYC, Intel Xeon).", "HSE06 levels in VASP, 4 runs (97 to 100 atoms): 87 to 207 s each on 16 vCPUs (AMD EPYC).", "r²SCAN optical spectrum in VASP, 4 runs (97 to 100 atoms): 285 to 502 s each on 16 vCPUs (AMD EPYC, Intel Xeon)."]}